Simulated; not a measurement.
{"material": "Ir(001) on MoB₂(10−14) (rhombohedral MoB₂ structure)", "family": "metal films on borides", "design": {"metal": "Ir(001)", "substrate": "MoB2(10-14)"}, "interface": "Ir(001) on MoB₂(10−14) (rhombohedral MoB₂ structure)", "metal_structure": "fcc", "model": "A clean film on a clean face, at 0 K. It is strained to a common cell with at least six of its atoms to a layer, and never to a smaller one or a multiple of that, even where the two lattices match, so it usually meets the face at many different sites. The work of adhesion is the work to part them, or twice the metal's surface energy if that is less. The contact angle follows from it by the Young–Dupré equation.", "method": "r²SCAN+rVV10 with PAW at 450 eV, in the DFT code. The learned potential PET-MAD searched for the face's reconstruction and the film's placing, and DFT relaxed the lowest that it found, with the ceramic's lower half held and the film's outer layers rigid. There is no dipole correction. Each material's crystal and surface energy, and an insulator's band edges, were calculated once beforehand, and aren't among this design's timed runs.", "check_against_measurements": {"summary": "The work of adhesion was compared with published wetting, mostly read at second hand (Samsonov 1973, Passerone 2006 and 2007, and others). Nearly all is of liquid drops, whose works were divided by 0.78, the median ratio of the liquids' measured tensions to the calculated surface energies. On 18 pairs, changes were 1.21 J/m² off, against 1.36 for predicting none. All 18 were calculated to wet fully, though 13 were measured at over 90°, perhaps on oxidised faces. Each value is then twice the metal's surface energy, whatever the substrate. With one disputed pair, Cu on TiB₂, the method is no better than predicting no change. The height is unchecked. Those pairs are all on TiB₂, ZrB₂ and HfB₂, so the other borides are unchecked, as are films of Sb, Bi and compounds.", "properties": {"work of adhesion": {"bar": "missed, with an error in a change of 1.21 J/m² where at most 0.45 was allowed, and 55% of signs right where 80% were needed", "least_change_taken_as_resolved": "1.3 J/m²"}}}, "known_limit": "The work to part is the strained film's, while the metal's surface energy is the unstrained one. The contact angle, the cap on the work of adhesion and any interface energy therefore mix the two, and may be biased where the strain changes the film's area by over 5%, as it does in this cell. The size of that bias wasn't calculated.", "work_of_adhesion_J_per_m2": 5.01, "work_to_part_J_per_m2": 5.01, "work_to_part_before_sides_relax_J_per_m2": 5.82, "work_to_part_by_PET_MAD_J_per_m2": 4.12, "given_back_as_sides_relax_J_per_m2": {"film": 0.44, "ceramic": 0.38}, "contact_angle_degrees": 66, "metal_surface_energy_J_per_m2": 3.55, "ceramic_surface_energy_mean_of_both_faces_J_per_m2": 2.72, "first_layer_above_highest_ceramic_atom_angstrom": 1.67, "first_layer_to_nearest_ceramic_atom": {"Ir–B": {"least_angstrom": 2.08, "mean_angstrom": 2.25, "film_atoms": 9, "film_atoms_near_the_least": 8, "near_means_within_angstrom": 0.35}, "Ir–Mo": {"least_angstrom": 2.54, "mean_angstrom": 2.79, "film_atoms": 9, "film_atoms_near_the_least": 6, "near_means_within_angstrom": 0.35}}, "in_the_top_angstrom_of_a_cell_of_the_bare_face": "4 B and 2 Mo", "area_angstrom2": 70.2, "film_principal_strains": [0.0604, -0.0], "angle_as_laid_between_film_shortest_in_plane_bond_and_face_shortest_repeat_degrees": 17.9, "k_mesh": [3, 3, 1], "crystals": ["MoB₂ is indexed in R-3m, with a = 3.010 Å, c = 20.848 Å, as DFT relaxed it. It started from the Materials Project's entry mp-2331, which PET-MAD relaxed first."], "structure_relaxed_by_PET_MAD": {"cell_angstrom": [[-8.332, 0.0, 0.0], [3.261, -8.419, 0.0], [0.0, 0.0, 26.414]], "elements": ["B", "B", "B", "Mo", "Mo", "Mo", "B", "B", "B", "B", "B", "B", "Mo", "Mo", "Mo", "B", "B", "B", "B", "B", "B", "Mo", "Mo", "Mo", "B", "B", "B", "B", "B", "B", "Mo", "Mo", "Mo", "B", "B", "B", "B", "B", "B", "Mo", "Mo", "Mo", "B", "B", "B", "B", "B", "B", "Mo", "Mo", "Mo", "B", "B", "B", "B", "B", "B", "Mo", "Mo", "Mo", "B", "B", "B", "B", "B", "B", "Mo", "Mo", "Mo", "B", "B", "B", "Ir", "Ir", "Ir", "Ir", "Ir", "Ir", "Ir", "Ir", "Ir", "Ir", "Ir", "Ir", "Ir", "Ir", "Ir", "Ir", "Ir", "Ir", "Ir", "Ir", "Ir", "Ir", "Ir", "Ir", "Ir", "Ir", "Ir", "Ir", "Ir", "Ir", "Ir", "Ir", "Ir", "Ir", "Ir", "Ir"], "positions_angstrom": [[0.429, -6.287, 5.642], [-0.658, -3.481, 5.642], [-1.745, -0.674, 5.642], [1.458, -4.276, 5.605], [0.371, -1.469, 5.605], [2.545, -7.082, 5.605], [-3.638, -7.864, 5.5], [-4.725, -5.057, 5.5], [-5.812, -2.251, 5.5], [-3.693, -6.271, 6.03], [-4.78, -3.465, 6.03], [-5.867, -0.658, 6.03], [-1.596, -7.073, 6.47], [-2.683, -4.266, 6.47], [-3.77, -1.46, 6.47], [-0.494, -5.031, 6.341], [-1.581, -2.225, 6.341], [0.593, -7.838, 6.341], [0.823, -4.522, 7.714], [-0.264, -1.716, 7.714], [1.91, -7.328, 7.714], [-4.208, -8.085, 7.805], [-5.295, -5.278, 7.805], [-6.382, -2.472, 7.805], [-3.097, -6.041, 7.842], [-4.184, -3.234, 7.842], [-5.271, -0.428, 7.842], [-2.194, -7.305, 8.647], [-3.281, -4.498, 8.647], [-4.368, -1.692, 8.647], [-1.04, -5.244, 8.709], [-2.128, -2.438, 8.709], [0.047, -8.051, 8.709], [1.189, -5.994, 8.776], [0.102, -3.188, 8.776], [-0.985, -0.382, 8.776], [-4.781, -8.318, 10.043], [-5.872, -5.504, 10.035], [-6.964, -2.701, 10.044], [-3.63, -6.251, 10.127], [-4.726, -3.441, 10.13], [-5.812, -0.655, 10.137], [-1.411, -7.008, 10.209], [-2.502, -4.196, 10.217], [-3.58, -1.388, 10.205], [-1.623, -5.476, 11.022], [-2.712, -2.662, 11.018], [-0.525, -8.271, 11.009], [0.613, -6.217, 11.044], [-0.486, -3.411, 11.063], [-1.564, -0.593, 11.034], [-5.506, -6.976, 11.071], [-6.587, -4.173, 11.079], [-7.683, -1.372, 11.119], [-4.206, -6.497, 12.344], [-5.326, -3.699, 12.384], [-6.395, -0.909, 12.394], [-1.996, -7.274, 12.457], [-3.115, -4.439, 12.471], [-4.19, -1.615, 12.471], [-0.894, -5.208, 12.608], [-2.008, -2.377, 12.628], [0.2, -7.978, 12.618], [0.031, -6.477, 13.485], [-1.133, -3.67, 13.425], [-2.192, -0.835, 13.383], [1.108, -4.384, 13.217], [0.006, -1.564, 13.306], [2.276, -7.186, 13.267], [-3.921, -8.01, 13.254], [-5.01, -5.186, 13.304], [-6.046, -2.404, 13.445], [-9.622, -8.423, 15.152], [-9.811, -5.577, 14.749], [-6.643, -11.296, 15.328], [-6.804, -8.617, 15.338], [-6.997, -5.812, 15.329], [-3.888, -11.212, 15.327], [-4.053, -8.394, 15.288], [-12.607, -5.628, 15.211], [-9.461, -11.197, 15.117], [-10.877, -9.856, 17.109], [-10.992, -7.027, 17.066], [-11.263, -4.282, 17.091], [-8.198, -9.915, 17.129], [-8.309, -7.113, 17.135], [-8.49, -4.299, 17.128], [-5.353, -9.895, 17.173], [-5.462, -7.076, 17.156], [-5.662, -4.304, 17.124], [-9.599, -8.492, 18.996], [-9.76, -5.686, 18.996], [-6.66, -11.299, 18.996], [-6.821, -8.492, 18.996], [-6.982, -5.686, 18.996], [-3.882, -11.299, 18.996], [-4.044, -8.492, 18.996], [-12.537, -5.686, 18.996], [-9.437, -11.299, 18.996], [-10.907, -9.896, 20.914], [-11.068, -7.089, 20.914], [-11.229, -4.283, 20.914], [-8.129, -9.896, 20.914], [-8.29, -7.089, 20.914], [-8.452, -4.283, 20.914], [-5.352, -9.896, 20.914], [-5.513, -7.089, 20.914], [-5.674, -4.283, 20.914]]}, "structure_relaxed_by_DFT": {"cell_angstrom": [[-8.332, 0.0, 0.0], [3.261, -8.419, 0.0], [0.0, 0.0, 26.414]], "elements": ["B", "B", "B", "Mo", "Mo", "Mo", "B", "B", "B", "B", "B", "B", "Mo", "Mo", "Mo", "B", "B", "B", "B", "B", "B", "Mo", "Mo", "Mo", "B", "B", "B", "B", "B", "B", "Mo", "Mo", "Mo", "B", "B", "B", "B", "B", "B", "Mo", "Mo", "Mo", "B", "B", "B", "B", "B", "B", "Mo", "Mo", "Mo", "B", "B", "B", "B", "B", "B", "Mo", "Mo", "Mo", "B", "B", "B", "B", "B", "B", "Mo", "Mo", "Mo", "B", "B", "B", "Ir", "Ir", "Ir", "Ir", "Ir", "Ir", "Ir", "Ir", "Ir", "Ir", "Ir", "Ir", "Ir", "Ir", "Ir", "Ir", "Ir", "Ir", "Ir", "Ir", "Ir", "Ir", "Ir", "Ir", "Ir", "Ir", "Ir", "Ir", "Ir", "Ir", "Ir", "Ir", "Ir", "Ir", "Ir", "Ir"], "positions_angstrom": [[0.429, -6.287, 5.642], [-0.658, -3.481, 5.642], [-1.745, -0.674, 5.642], [1.458, -4.276, 5.605], [0.371, -1.469, 5.605], [2.545, -7.082, 5.605], [-3.638, -7.864, 5.5], [-4.725, -5.057, 5.5], [-5.812, -2.251, 5.5], [-3.693, -6.271, 6.03], [-4.78, -3.465, 6.03], [-5.867, -0.658, 6.03], [-1.596, -7.073, 6.47], [-2.683, -4.266, 6.47], [-3.77, -1.46, 6.47], [-0.494, -5.031, 6.341], [-1.581, -2.225, 6.341], [0.593, -7.838, 6.341], [0.823, -4.522, 7.714], [-0.264, -1.716, 7.714], [1.91, -7.328, 7.714], [-4.208, -8.085, 7.805], [-5.295, -5.278, 7.805], [-6.382, -2.472, 7.805], [-3.097, -6.041, 7.842], [-4.184, -3.234, 7.842], [-5.271, -0.428, 7.842], [-2.194, -7.305, 8.647], [-3.281, -4.498, 8.647], [-4.368, -1.692, 8.647], [-1.04, -5.244, 8.709], [-2.128, -2.438, 8.709], [0.047, -8.051, 8.709], [1.189, -5.994, 8.776], [0.102, -3.188, 8.776], [-0.985, -0.382, 8.776], [-4.811, -8.325, 10.026], [-5.903, -5.51, 10.024], [-6.996, -2.708, 10.032], [-3.637, -6.252, 10.116], [-4.734, -3.443, 10.115], [-5.821, -0.658, 10.123], [-1.431, -7.013, 10.202], [-2.52, -4.199, 10.204], [-3.598, -1.389, 10.196], [-1.626, -5.474, 10.994], [-2.72, -2.656, 10.998], [-0.528, -8.268, 10.989], [0.604, -6.225, 11.03], [-0.505, -3.403, 11.044], [-1.578, -0.6, 11.008], [-5.512, -6.976, 11.047], [-6.598, -4.172, 11.059], [-7.69, -1.373, 11.082], [-4.23, -6.508, 12.315], [-5.368, -3.704, 12.336], [-6.425, -0.926, 12.353], [-2.017, -7.284, 12.424], [-3.144, -4.434, 12.428], [-4.2, -1.609, 12.457], [-0.901, -5.207, 12.582], [-2.021, -2.372, 12.615], [0.198, -7.973, 12.592], [0.015, -6.488, 13.49], [-1.15, -3.673, 13.393], [-2.205, -0.832, 13.391], [1.103, -4.372, 13.212], [-0.001, -1.556, 13.286], [2.272, -7.199, 13.248], [-3.944, -8.019, 13.235], [-5.029, -5.187, 13.255], [-6.065, -2.408, 13.404], [-9.588, -8.447, 15.061], [-9.798, -5.556, 14.725], [-6.661, -11.28, 15.26], [-6.796, -8.595, 15.324], [-6.984, -5.826, 15.28], [-3.884, -11.221, 15.278], [-4.029, -8.431, 15.28], [-12.607, -5.631, 15.149], [-9.467, -11.237, 15.061], [-10.851, -9.861, 17.025], [-10.975, -7.036, 16.981], [-11.244, -4.291, 17.029], [-8.201, -9.919, 17.052], [-8.309, -7.123, 17.065], [-8.491, -4.298, 17.034], [-5.344, -9.909, 17.099], [-5.437, -7.068, 17.074], [-5.637, -4.301, 17.029], [-9.591, -8.495, 18.906], [-9.752, -5.688, 18.906], [-6.652, -11.301, 18.906], [-6.814, -8.495, 18.906], [-6.975, -5.688, 18.906], [-3.875, -11.301, 18.906], [-4.036, -8.495, 18.906], [-12.53, -5.688, 18.906], [-9.43, -11.301, 18.906], [-10.899, -9.898, 20.824], [-11.06, -7.092, 20.824], [-11.222, -4.285, 20.824], [-8.122, -9.898, 20.824], [-8.283, -7.092, 20.824], [-8.444, -4.285, 20.824], [-5.344, -9.898, 20.824], [-5.505, -7.092, 20.824], [-5.667, -4.285, 20.824]]}, "run_times": ["search of a film's placings with PET-MAD (108 atoms): 100 s on 16 vCPUs (AMD EPYC).", "r²SCAN+rVV10 relaxation of a slab, 5 runs (36 to 108 atoms): 25 to 462 s each on 16 vCPUs (AMD EPYC, Intel Xeon)."]}